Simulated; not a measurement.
{"formula": "BaNpVO6", "space_group": "P312", "property": "relaxed structure and formation energy", "method": {"name": "r²SCAN", "program": "dft", "known_error": "On compounds of Pa to Cm in our tests, with or without rVV10, it missed over 50 measured formation enthalpies by 0.07 to 0.08 eV per atom and 147 volumes by 2.2% on average."}, "notes": ["A learned potential took the relaxation's first steps, and DFT finished it. No distortion of lower symmetry was looked for, except any that an order of spins or orbitals brings, so the crystal may be unstable against one.", "The values with spin–orbit coupling rest on a further run, with no atom moved and the spins started along c. All the others leave it out. With Pa to Cm we haven't tested the coupling's effect on the formation energy against measurement, and it can differ much between functionals and between programs.", "The hull is built from a list of measured and predicted phases of these elements, in the same method. Most of those were relaxed by a learned potential and then loosely by DFT, which in a few left the potential's cell as it was.", "In our tests the cohesive energies of 22 transition metals missed by 0.4 eV per atom on average, and a compound carries its elements' errors in proportion.", "In our tests the cohesive energies of Th to Cm missed by up to 1 eV per atom.", "The formation energy is relative to bcc Ba, α-Np, bcc V and O₂ molecules.", "Our list of phases has no other structure of this formula, so none was compared.", "A partly filled 5f shell has several states in r²SCAN, and a calculation can end in one that is up to 0.1 eV per atom above the lowest, with another gap and another ranking of the magnetic orders.", "The moments on neptunium are the spins alone, without the orbital moment, which opposes the spin and is usually as large or larger. The real moments on neptunium, and their order, may be quite different, or they may vanish.", "Neptunium has no stable isotope, so this crystal is radioactive.", "r²SCAN can choose the wrong magnetic order, or give one to a crystal that really has none."], "caution": "Some of these results are doubtful; see the notes after them.", "structure": {"cell": {"a": 5.37, "c": 5.704}, "sites": [["Ba", "1a", 0, 0, 0], ["Np", "1d", "1/3", "2/3", 0.5], ["V", "1f", "2/3", "1/3", 0.5], ["O", "6l", 0.3897, 0.0187, 0.3101]], "relaxed_in": "r²SCAN", "before_relaxation": {"source": "a calculated one from the Alexandria database", "space_group": "P312", "cell": {"a": 5.441, "c": 5.766}, "sites": [["Ba", "1a", 0, 0, 0], ["Np", "1d", "1/3", "2/3", 0.5], ["V", "1f", "2/3", "1/3", 0.5], ["O", "6l", 0.3859, 0.0136, 0.3105]]}}, "values": {"formation_energy_eV_per_atom": -3.018, "energy_above_hull_meV_per_atom": 135, "cohesive_energy_eV_per_atom": 6.14, "band_gap_eV": 0.41, "gap_is_direct": false, "least_direct_gap_eV": 0.74, "density_g_per_cm3": 6.08, "volume_Å3_per_atom": 15.83, "magnetic_order": "ferromagnetic", "kind_of_order_is_decided_in_this_method": false, "net_moment_μB_per_formula_unit": 2.0, "formation_energy_with_spin_orbit_eV_per_atom": -3.05, "band_gap_with_spin_orbit_eV": 0.42, "dimensions_of_bonding": 3, "is_polar": false, "nearest_neighbours_Å": {"V–O": 1.93, "Np–O": 2.07, "Ba–O": 2.7}, "neighbours": {"Ba": "6 O at 2.70 Å [BaO₆ octahedron, angles 82 to 101°]", "Np": "6 O at 2.07 Å [NpO₆ octahedron, angles 75 to 97°]", "V": "6 O at 1.93 Å [VO₆ octahedron, angles 81 to 96°]", "O": "1 V at 1.93 Å, 1 Np at 2.07 Å and 1 Ba at 2.70 Å"}, "shortest_distances_of_other_pairs_Å": {"Np–V": 3.1}, "lowest_mixture_of_other_formulas": [{"formula": "Ba2V2O7", "space_group": "P-1", "share_of_atoms": 0.611, "formation_energy_eV_per_atom": -3.049, "structure_is_from": "the Materials Project"}, {"formula": "Np2O5", "space_group": "C2/c", "share_of_atoms": 0.389, "formation_energy_eV_per_atom": -3.315, "structure_is_from": "the Materials Project"}], "energy_above_that_mixture_meV_per_atom": 135}, "notes_on_the_results": {"notes": ["Through its 6 O, Ba shares corners with 6 Np and 6 V. Through its 6 O, Np shares edges with 3 V, and corners with 6 Ba. Through its 6 O, V shares edges with 3 Np, and corners with 6 Ba.", "The magnetic order is undecided, since the lowest states are too close to rank with confidence.", "The gap depends on the order: in r²SCAN and on the same k-points, another state, with opposed spins and no net moment, has a gap that is 0.09 eV wider.", "The band gap is indirect, from A to a point near k = (0.66, −0.33, 0.22). Both edges of the gap belong to the majority spin. The least direct gap within one spin lies at a point near k = (0.66, −0.33, 0.43). r²SCAN puts the filled 5f levels of neptunium too high and the empty ones too low, so the real gap may be much wider than r²SCAN's, as it was by 1.5 to 2 eV in our tests of three dioxides. Here k is in the reciprocal axes of the conventional cell.", "Spin–orbit coupling changes the gap by at most a third, and on average narrows the direct gaps by under a third of the least one, so the bands are taken not to be inverted by it."]}, "run_times": {"relaxation_and_ground_state": ["The learned potential PET-OMat, first guess at the structure, which DFT may not use (9 atoms): 11 s on 4 vCPUs (AMD EPYC).", "r²SCAN single point, 11 runs: from 17 s (9 atoms, 150 k-points, light settings) to 1.7 min (9 atoms, 392 k-points, spin-polarised) on 4 vCPUs (Intel Xeon), summing to 9.3 min.", "r²SCAN single point, 15 runs (spin-polarised): from 7 s (9 atoms, 81 k-points) to 2.9 min (36 atoms, 48 k-points, light settings) on 16 vCPUs, summing to 10 min.", "r²SCAN relaxation (9 atoms, 150 k-points, spin-polarised, 7 steps): 50 s on 16 vCPUs (Intel Xeon).", "r²SCAN single point with band energies (9 atoms, 392 k-points, bands at 118 k-points, spin-polarised): 30 s on 16 vCPUs (Intel Xeon).", "r²SCAN single point with band energies, 3 runs (9 atoms, spin-polarised): from 45 s (96 k-points, bands at 16 k-points) to 88 s (392 k-points, bands at 27 k-points) on 4 vCPUs (Intel Xeon), summing to 3.5 min.", "r²SCAN+SOC single point with band energies, 2 runs (9 atoms, 96 k-points): 20 s (bands at 16 k-points) and 2.0 min (with a search for the band edges over many further k-points) on 16 vCPUs.", "Together these used 4.6 vCPU-hours."]}}